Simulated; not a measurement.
{"formula": "Rb2GeCl5F", "space_group": "I4mm", "property": "electric field gradients and quadrupole couplings", "method": {"name": "r²SCAN+rVV10", "program": "dft", "known_error": "In our tests on 74 crystals, 83 quadrupole couplings of various elements lay typically 10% from the measured ones, and within 25% four times in five, though small ones can be far off."}, "notes": ["The gradients are for atoms at rest. Vzz is the tensor's principal value of largest size. A coupling is the size of eQVzz/h, for the isotope's tabulated quadrupole moment Q (Stone, IAEA, INDC(NDS)-0833, 2021). A site's number counts its element's sites in the structure's order.", "The remaining notes are on the crystal's structure and ground state.", "The gap of a halide in r²SCAN+rVV10 is typically 25 to 35% too narrow, by our tests."], "structure": {"cell": {"a": 6.906, "c": 9.605}, "sites": [["Rb", "4b", 0, 0.5, 0], ["Ge", "2a", 0, 0, 0.2491], ["Cl", "2a", 0, 0, 0.4884], ["Cl", "8c", 0.2363, 0.2363, 0.2482], ["F", "2a", 0, 0, 0.0622]], "relaxed_in": "r²SCAN+rVV10", "starting_structure": "a calculated one from the Alexandria database"}, "values": {"sites": {"Rb": {"Vzz_1e21_V_per_m2": 1.63, "asymmetry": 0.16, "isotope": "87Rb", "quadrupole_coupling_size_MHz": 5.26, "highest_NQR_line_MHz": 2.64}, "Ge": {"Vzz_1e21_V_per_m2": -3.21, "asymmetry": 0.0, "isotope": "73Ge", "quadrupole_coupling_size_MHz": 15.2, "highest_NQR_line_MHz": 2.54}, "Cl1": {"Vzz_1e21_V_per_m2": 19.8, "asymmetry": 0.0, "Vzz_axis": "along c (towards a neighbouring Ge)", "isotope": "35Cl", "quadrupole_coupling_size_MHz": 39.1, "highest_NQR_line_MHz": 19.6}, "Cl2": {"Vzz_1e21_V_per_m2": 18.1, "asymmetry": 0.03, "Vzz_axis": "at right angles to c (towards a neighbouring Ge)", "isotope": "35Cl", "quadrupole_coupling_size_MHz": 35.8, "highest_NQR_line_MHz": 17.9}, "F": {"Vzz_1e21_V_per_m2": 15.4, "asymmetry": 0.0}}}, "ground_state": {"method": "r²SCAN+rVV10", "program": "dft", "energy_above_hull_meV_per_atom": 21, "magnetic_order": "none"}, "notes_on_the_results": {"notes": ["By Löwdin's projections, Cl1's p orbital along the axis of Vzz holds 1.57 electrons, and the two across it 1.95 each on average; Cl2's p orbital along the axis of Vzz holds 1.60 electrons, and the two across it 1.94 each on average. These counts move charge from anions to cations, so they compare only between sites with like neighbours, and to about 0.03 electron. In our tests such counts followed large changes of a gradient, but not always those of about 10%."]}, "run_times": {"this_property": ["r²SCAN+rVV10 single point with electric field gradients (9 atoms, 192 k-points): 11 s on 4 vCPUs (AMD EPYC).", "r²SCAN+rVV10 single point (9 atoms, 192 k-points): 22 s on 4 vCPUs (Intel Xeon).", "Together these used 2.2 vCPU-minutes."]}}